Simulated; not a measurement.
{"formula": "AuRhF5", "space_group": "C2/c", "property": "relaxed structure and formation energy", "method": {"name": "r²SCAN", "program": "dft", "known_error": "On oxides and halides in our tests, it missed measured formation enthalpies by 0.07 eV per atom and volumes by 1% on average. Its competing phases and elements may have used one too. Put on one zero, their energies agreed within 0.13 meV per atom in nine of ten, but about one magnetic run in fifty ended in another state."}, "notes": ["A learned potential took the relaxation's first steps, and DFT finished it. No distortion of lower symmetry was looked for, except any that an order of spins or orbitals brings, so the crystal may be unstable against one.", "The values with spin–orbit coupling rest on a further run, with no atom moved and the spins started along c. All the others leave it out.", "The hull is built from a list of measured and predicted phases of these elements, in the same method. Most of those were relaxed by a learned potential and then loosely by DFT, which in a few left the potential's cell as it was.", "In our tests the cohesive energies of 22 transition metals missed by 0.4 eV per atom on average, and a compound carries its elements' errors in proportion.", "A label such as F1 counts that element's sites, in the structure's order.", "The formation energy is relative to fcc Au, fcc Rh and F₂ molecules.", "Our list of phases has no other structure of this formula, so none was compared.", "r²SCAN can choose the wrong magnetic order, or give one to a crystal that really has none."], "caution": "Some of these results are doubtful; see the notes after them.", "structure": {"cell": {"a": 6.219, "b": 9.477, "c": 7.318, "beta": 102.2}, "sites": [["Au", "4e", 0, 0.3619, 0.25], ["Rh", "4a", 0, 0, 0], ["F", "4e", 0, 0.9194, 0.25], ["F", "8f", 0.0684, 0.1958, 0.4469], ["F", "8f", 0.1781, 0.4729, 0.9227]], "relaxed_in": "r²SCAN", "before_relaxation": {"source": "a calculated one from the Alexandria database", "space_group": "C2/c", "cell": {"a": 6.418, "b": 9.638, "c": 7.513, "beta": 103.36}, "sites": [["Au", "4e", 0, 0.3591, 0.25], ["Rh", "4a", 0, 0, 0], ["F", "4e", 0, 0.9249, 0.25], ["F", "8f", 0.0602, 0.1979, 0.4565], ["F", "8f", 0.1826, 0.4752, 0.9218]]}}, "values": {"formation_energy_eV_per_atom": -1.381, "energy_above_hull_meV_per_atom": 99, "cohesive_energy_eV_per_atom": 3.27, "band_gap_eV": 0.58, "gap_is_direct": false, "least_direct_gap_eV": 0.69, "density_g_per_cm3": 6.22, "volume_Å3_per_atom": 15.06, "magnetic_order": "ferromagnetic", "kind_of_order_is_decided_in_this_method": true, "net_moment_μB_per_formula_unit": 1.0, "formation_energy_with_spin_orbit_eV_per_atom": -1.384, "band_gap_with_spin_orbit_eV": 0.57, "dimensions_of_bonding": 3, "is_polar": false, "nearest_neighbours_Å": {"Rh–F": 1.96, "Au–F": 2.12}, "neighbours": {"Au": "4 F (2 at 2.12 and 2 at 2.16 Å) [AuF₄, with angles of 84, 87, 98 and 160°]", "Rh": "6 F (2 at 1.96 and 4 at 1.98 Å) [RhF₆ octahedron, angles 82 to 98°]", "F1": "2 Rh at 1.98 Å (135° apart)", "F2": "1 Rh at 1.96 Å and 1 Au at 2.12 Å (Rh–F–Au 145°)", "F3": "1 Rh at 1.98 Å and 1 Au at 2.16 Å (Rh–F–Au 116°)"}, "shortest_distances_of_other_pairs_Å": {"Au–Rh": 3.51, "Rh–Rh": 3.66}, "lowest_mixture_of_other_formulas": [{"formula": "RhF3", "space_group": "R-3c", "share_of_atoms": 0.571, "formation_energy_eV_per_atom": -1.811, "structure_is_from": "the Materials Project"}, {"formula": "Au3F8", "space_group": "P2_1/c", "share_of_atoms": 0.393, "formation_energy_eV_per_atom": -1.132, "structure_is_from": "the Materials Project"}, {"formula": "Au", "share_of_atoms": 0.036}], "energy_above_that_mixture_meV_per_atom": 99}, "notes_on_the_results": {"notes": ["Through its 4 F, Au shares corners with 4 Rh. Through its 6 F, Rh shares corners with 4 Au and 2 Rh (Rh–F–Rh 135°).", "The band gap is indirect, from the zone-boundary point k = (0, 1, 0) to a point near k = (0.38, 0, −0.04). Both edges of the gap belong to the minority spin. The least direct gap within one spin lies at a point near k = (0.27, 0, −0.02). Here k is in the reciprocal axes of the conventional cell.", "Without a U, the gap in r²SCAN of a compound with moments on an open d shell can be several times too narrow."]}, "run_times": {"relaxation_and_ground_state": ["The learned potential PET-MAD, first guess at the structure, which DFT may not use (14 atoms): 13 s on 4 vCPUs (AMD EPYC).", "r²SCAN single point, 2 runs (14 atoms): 11 s (100 k-points, light settings) and 15 s (48 k-points, spin-polarised) on 4 vCPUs (AMD EPYC).", "r²SCAN single point, 19 runs (spin-polarised): from 7 s (14 atoms, 96 k-points, light settings) to 37 s (56 atoms, 30 k-points, light settings) on 16 vCPUs (AMD EPYC), summing to 4.5 min.", "r²SCAN relaxation (14 atoms, 100 k-points, spin-polarised, 7 steps): 18 s on 16 vCPUs (AMD EPYC).", "r²SCAN single point with band energies, 3 runs (14 atoms, spin-polarised): from 8 s (63 k-points, bands at 18 k-points) to 27 s (192 k-points, bands at 189 k-points) on 16 vCPUs (AMD EPYC), summing to 47 s.", "r²SCAN+SOC single point with band energies (14 atoms, 63 k-points, bands at 18 k-points): 63 s on 16 vCPUs (AMD EPYC).", "Together these used 1.8 vCPU-hours."]}}